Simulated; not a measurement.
{"formula": "Ba3Ag3Sn", "space_group": "C2/m", "property": "Bader charges", "method": {"name": "r²SCAN, with Bader's analysis of the density", "program": "our DFT code", "known_error": "In our tests on over 100 crystals, our DFT code's and VASP's mean charges of an element differed by 0.01 e in the median, and by about 0.3 e at most, in perchlorates, where our DFT code's match a calculation with all the electrons."}, "notes": ["Sites are numbered by element in the order of the structure's list, and are given only where an element's atoms differ by 0.05 e or more.", "A Bader charge is not an oxidation state: in a salt it's usually smaller, and in an alloy it also counts how the atoms share the space.", "Our own script averages the atoms' charges, and gives any maximum of the density on a bond between two like atoms of a non-metal or metalloid to those atoms.", "Electrons between the atoms, as in an electride, count as an atom's unless the density has a maximum there.", "The values leave out spin–orbit coupling."], "values": {"mean_charges_e": {"Ba": 1.19, "Ag": -0.88, "Sn": -0.95}, "charges_of_unlike_sites_e": {"Ba1": 1.18, "Ba2": 1.12, "Ba3": 1.28, "Ag1": -0.62, "Ag2": -0.96, "Ag3": -1.04}, "mean_basin_volumes_Å3": {"Ba": 33.0, "Ag": 36.4, "Sn": 39.9}}, "structure": {"cell": {"a": 12.322, "b": 4.875, "c": 17.358, "beta": 107.82}, "sites": [["Ba", "4i", 0.0448, 0, 0.2743], ["Ba", "4i", 0.1726, 0, 0.5755], ["Ba", "4i", 0.3219, 0, 0.9097], ["Ag", "4i", 0.0491, 0, 0.9363], ["Ag", "4i", 0.3422, 0, 0.2756], ["Ag", "4i", 0.4704, 0, 0.5746], ["Sn", "4i", 0.4069, 0, 0.1299]], "relaxed_in": "r²SCAN", "starting_structure": "a calculated one from the Alexandria database"}, "ground_state": {"method": "r²SCAN", "program": "our DFT code", "energy_above_hull_meV_per_atom": 96, "magnetic_order": "none"}, "run_times": {"this_property": ["Our DFT code, r²SCAN single point with Bader charges (14 atoms, 200 k-points): 25 s on 16 vCPUs (Intel Xeon)."]}}